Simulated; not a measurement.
{"formula": "Hf5Si3", "space_group": "P6_3/mcm", "property": "Bader charges", "method": {"name": "r²SCAN, with Bader's analysis of the density", "program": "our DFT code", "known_error": "In our tests on over 100 crystals, our DFT code's and VASP's mean charges of an element differed by 0.01 e in the median, and by about 0.3 e at most, in perchlorates, where our DFT code's match a calculation with all the electrons."}, "notes": ["Sites are numbered by element in the order of the structure's list, and are given only where an element's atoms differ by 0.05 e or more.", "A Bader charge is not an oxidation state: in a salt it's usually smaller, and in an alloy it also counts how the atoms share the space.", "Our own script averages the atoms' charges, and gives any maximum of the density on a bond between two like atoms of a non-metal or metalloid to those atoms.", "Electrons between the atoms, as in an electride, count as an atom's unless the density has a maximum there.", "The values leave out spin–orbit coupling."], "structure": {"cell": {"a": 7.86, "c": 5.485}, "sites": [["Hf", "4d", "1/3", "2/3", 0], ["Hf", "6g", 0.2529, 0, 0.25], ["Si", "6g", 0.6094, 0, 0.25]], "relaxed_in": "r²SCAN", "starting_structure": "a calculated one from the Materials Project"}, "values": {"mean_charges_e": {"Hf": 1.16, "Si": -1.94}, "charges_of_unlike_sites_e": {"Hf1": 1.1, "Hf2": 1.2}, "mean_basin_volumes_Å3": {"Hf": 15.9, "Si": 22.5}}, "ground_state": {"method": "r²SCAN", "program": "our DFT code", "energy_above_hull_meV_per_atom": 38, "magnetic_order": "none"}, "run_times": {"this_property": ["Our DFT code, r²SCAN single point with Bader charges (16 atoms, 441 k-points): 50 s on 4 vCPUs (AMD EPYC)."]}}